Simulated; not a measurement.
{"formula": "Ca3Mg4Ge4", "space_group": "Immm", "property": "plasma frequency and Fermi velocity", "method": {"name": "r²SCAN", "program": "The DFT code and BoltzTraP2 26.3.1", "known_error": "In our tests on 28 metals, its plasma frequencies missed the measured ones by 13% in the median and were mostly too high, most of all in the magnets Fe and FeSn, at 1.7 and 2.6 times the measured."}, "notes": ["BoltzTraP2 interpolated the bands from 8015 irreducible k-points. The sums over the Fermi surface are at 300 K, without spin–orbit coupling. The plasma frequency is Drude's, unscreened. All electrons are taken to have one mean free path λ, which isn't calculated. Correlations that make electrons heavier are left out."], "caution": "Some of these results are doubtful; see the notes after them.", "structure": {"cell": {"a": 4.483, "b": 7.336, "c": 14.952}, "sites": [["Ca", "2a", 0, 0, 0], ["Ca", "4j", 0.5, 0, 0.3866], ["Mg", "8l", 0, 0.2985, 0.3281], ["Ge", "4h", 0, 0.1806, 0.5], ["Ge", "4i", 0, 0, 0.2173]], "relaxed_in": "r²SCAN", "starting_structure": "a calculated one from the Alexandria database"}, "values": {"plasma_frequency_eV": 1.27, "rms_fermi_velocity_1e5_m_per_s": 3.54, "resistivity_times_mean_free_path_1e-16_ohm_m2": 114, "lowest_plasma_frequency_eV": 0.7, "highest_plasma_frequency_eV": 1.48, "resistivity_times_mean_free_path_along_best_axis_1e-16_ohm_m2": 86.4, "resistivity_times_mean_free_path_along_worst_axis_1e-16_ohm_m2": 311}, "ground_state": {"method": "r²SCAN", "program": "dft", "energy_above_hull_meV_per_atom": 19, "magnetic_order": "none"}, "notes_on_the_results": {"notes": ["The plasma frequency is 1.48 eV along a, 1.47 along b and 0.70 along c, with a root mean square of 1.27. On their own k-mesh, these sums have 0.11 states per eV and atom at the Fermi level.", "The resistivity times λ is 86.4 × 10⁻¹⁶ Ω m² along a, 87.5 along b and 311 along c, with a harmonic mean of 114.", "In this method it has few carriers, whose number rests on a slight overlap of the bands, so these figures are only rough."]}, "run_times": {"this_property": ["r²SCAN single point with band energies, 13 runs (11 atoms, 192 k-points): from 11 s (bands at 77 k-points) to 59 s (bands at 2,758 k-points) on 16 vCPUs (AMD EPYC), summing to 6.0 min.", "BoltzTraP2, band interpolation and Boltzmann transport, 5 runs (11 atoms, 3 bands): from 4 s (77 irreducible k-points) to 50 s (2,758 irreducible k-points) on 4 vCPUs (AMD EPYC), summing to 69 s.", "BoltzTraP2, band interpolation and Boltzmann transport (11 atoms, 3 bands, 8,015 irreducible k-points): 4.2 min on 32 vCPUs (Intel Xeon).", "Together these used 3.9 vCPU-hours."]}}